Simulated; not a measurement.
{"formula": "Zr3Nb2Sn3", "space_group": "P6_3/mcm", "property": "optical response and colour of a metal", "method": {"name": "r²SCAN", "program": "dft", "known_error": "In our tests on 21 metals, its reflectance near 633 nm missed the measured one by 4 percentage points in the median, but by 19 to 28 in copper, TiN and AuAl₂, and in an earlier test by 38 in VN."}, "notes": ["The spectrum is that of independent particles, without local fields or spin–orbit coupling. The free electrons' damping isn't calculated, but taken as 0.1 eV. The transitions between bands are smeared by 0.1 eV, and their lifetimes, which would smooth peaks and dips, are left out.", "A reflectance is a flat surface's at normal incidence, and the colour is that of its mirror reflection in daylight. They and ε are means over polarisations. The film is free-standing and has that mean ε, and the sunlight is AM1.5G. The sphere is far smaller than the wavelength, and a value for a range is a mean over photon energy.", "The lowest plasmon is taken as the first energy at which ε₁ rises through zero with an ε₂ under 2, or under 5 if that zero is sharp. The strongest peak of energy loss can lie far higher. Over 8 eV ε₁ often grazes zero, so the plasmon can be many eV wide, and another zero could have counted. Its energy hasn't been tested against measurement."], "values": {"unscreened_plasma_energy_of_free_electrons_eV": 2.36, "least_unscreened_plasma_energy_over_polarisations_eV": 1.84, "polarisation_of_plasmon_and_onset": "along c", "lowest_plasmon_eV": 17.03, "interband_onset_eV": null, "reflectance_percent": {"450 nm": 44, "550 nm": 50, "633 nm": 56, "650 nm": 56}, "permittivity_at_633_nm": {"ε1": 0.82, "ε2": 24}, "interband_ε2": {"0.5 eV": 48, "0.75 eV": 29, "1 eV": 26, "1.25 eV": 25, "1.5 eV": 27, "2 eV": 23, "3 eV": 15, "5 eV": 9.6}, "colour_CIELAB": {"L*": 77, "a*": 2, "b*": 7, "C*": 7}, "sunlight_absorbed_by_an_opaque_piece_percent": 47, "daylight_through_a_10_nm_film_percent": 25, "width_of_hyperbolic_range_eV": 0.0, "absorption_of_a_small_sphere_in_water_um2_per_um3": {"400 to 700 nm": 14, "700 to 1350 nm": 4.2}, "mean_interband_ε2_from_800_to_2500_nm": 29}, "structure": {"cell": {"a": 8.375, "c": 5.623}, "sites": [["Zr", "6g", 0.2476, 0, 0.25], ["Nb", "4d", "1/3", "2/3", 0], ["Sn", "6g", 0.6043, 0, 0.25]], "relaxed_in": "r²SCAN", "starting_structure": "a guess, made by putting other elements into another crystal's structure, and relaxing or resizing it with learned potentials"}, "ground_state": {"method": "r²SCAN", "program": "dft", "energy_above_hull_meV_per_atom": 4, "magnetic_order": "none"}, "notes_on_the_results": {"notes": ["The free electrons' plasma energy is 2.36 eV (1.8 across c and 3.2 along c). The plasmon is given for light polarised along c, where the crystal conducts best. That polarisation's ε₁ first rises through zero at 0.92 eV, but with an ε₂ of 25 that is too damped to count as a plasmon. The lowest zero that is sharp, or has little loss, is the plasmon at 17.03 eV.", "For light polarised along c, the ε₂ of the transitions between bands is already over 1 at 0.3 eV, the lowest energy that is looked at, so no onset is given. A clear window, in which it stays under 1 just above the plasmon, is looked for only where the plasmon lies under 5 eV.", "At 633 nm, depending on the polarisation, it reflects 55% across c and 58% along c, a contrast of 3 points.", "The absorption of a small sphere of it in water has no strong, clear peak between 0.5 and 5 eV, but rises to 49 μm² per μm³ by 5 eV. The sphere's plasmon needs ε₁ near −3.5 and a small ε₂.", "From 5.97 eV to 6.73 eV, ε₁ is negative for one polarisation and positive for another, and that is the widest of several such stretches. But to count as hyperbolic it has to be larger in size than ε₂ in both, and no such range is 0.05 eV wide. Within that stretch it comes nearest at 6.11 eV, where ε is 1.5 + 9.2i across c and −1.8 + 11i along c."]}, "run_times": {"this_property": ["r²SCAN single point with independent-particle optics (16 atoms, 216 k-points, 253 bands, k·p interpolation between the k-points): 3.6 min on 4 vCPUs (AMD EPYC)."]}}